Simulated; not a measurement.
{"formula": "BiScO4", "space_group": "Cmmm", "property": "point defect", "of": {"defect": "Gd on Bi's site"}, "method": {"name": "HSE06 supercell at one k-point, with the atoms held where r²SCAN left them after a search in PBEsol, and corrected for its size, with the 4f electrons of Gd held in the core, as many as Gd³⁺ has", "program": "VASP 6.6.1, with our DFT code for the band gap and the permittivities, and pydefect 0.10.1 for the correction", "known_error": "This sort of defect wasn't checked systematically, but donors' levels deeper than 0.1 eV were 0.3 eV from measured ones on average, and anion vacancies' 0.5 eV; any level at which the 4f shell of Gd gains or loses an electron is missing, and so is any charge that needs one; it binds localised holes less deeply than our study in r²SCAN, by up to 2 eV in the widest gaps."}, "notes": ["Charges from +2 to −2 were calculated, in a supercell of 72 atoms whose images lie 9.7 Å apart. There, at one mean-value k-point, away from Γ, VASP relaxed 15 defect structures with PBEsol, and then, with r²SCAN, the best at each charge that the defect held. A relaxation stops, often at its first step in the second functional, once it is predicted to gain under 4 meV more in the first or 8 meV in the second, and that gain is counted. One that runs out of steps may have up to 50 meV left. The size correction (after Kumagai and Oba) uses a static permittivity of 16.5 to 17.6 by axis.", "The 4f electrons of Gd are held in the core, so any band edge, level or trapping that they would bring is left out.", "This Gd has no valence electron left to give once the defect's charge is −2, so at 0 the further holes are on the host's atoms. Only the nearest neighbours are listed, so longer bonds may be left out."], "caution": "Some of these results are doubtful; see the notes after them.", "values": {"host_band_gap_eV": 1.75, "stable_charges": [0, -1, -2], "transition_levels": [{"charges": "0/-1", "above_valence_band_eV": 0.74, "below_conduction_band_eV": 1.01}, {"charges": "-1/-2", "above_valence_band_eV": 0.81, "below_conduction_band_eV": 0.93}]}, "structure": {"cell": {"a": 6.735, "b": 6.992, "c": 3.282}, "sites": [["Bi", "2a", 0, 0, 0], ["Sc", "2c", 0.5, 0, 0.5], ["O", "4g", 0.3059, 0, 0], ["O", "4j", 0, 0.1952, 0.5]], "relaxed_in": "r²SCAN", "starting_structure": "a calculated one from the Alexandria database"}, "ground_state": {"method": "r²SCAN", "program": "our DFT code", "energy_above_hull_meV_per_atom": 22, "magnetic_order": "none"}, "notes_on_the_results": {"notes": ["VASP then ran HSE06 on three of the defect's structures and on the perfect cell, with the atoms held. Those are the states that were stable in r²SCAN or might become so, and the hybrid hasn't tested any other charge. The valence-band top is the perfect cell's highest level, moved by r²SCAN's step from its k-point to the true top, and the gap of 1.7 eV is HSE06's by our DFT code. These values leave out spin–orbit coupling, which widens the ground state's gap by 0.04 eV.", "As the Fermi level rises through the gap, the defect's charge goes from 0 to −1, then −2. (0/−1) lies 0.74 eV above the valence-band top and 1.01 eV below the conduction-band bottom. (−1/−2) lies 0.81 eV above the valence-band top and 0.93 eV below the conduction-band bottom. No positive state was found to be stable in the gap.", "Counting from the valence-band top, the study from r²SCAN's energies, in the same gap, has (0/−1) unsettled at 0.54 eV; (−1/−2) at 0.78 eV. That study's energy at a charge of −1 isn't plain r²SCAN's, whose self-interaction tends to spread a carrier. The trapped hole's energy is taken from its orbital, as calculated in the same structure without that carrier.", "At a charge of −2, it has 6 O at 2.20 to 2.29 Å, where Bi had 6 O at 2.06 to 2.13 Å. At a charge of −1, with one unpaired electron and 74% of the atoms' spin on one O, it has 6 O at 2.19 to 2.39 Å, where Bi had 6 O at 2.06 to 2.13 Å. At a charge of 0, it has 6 O at 2.16 to 2.43 Å, where Bi had 6 O at 2.06 to 2.13 Å, and two O have formed a bond of 1.56 Å.", "At a charge of 0, HSE06 leaves a force of 1.5 eV/Å, net of any in the perfect cell, on an atom, so that state might gain up to some tenths of an eV by relaxing. With self-interaction taken out, the study in r²SCAN traps a hole 0.78 eV from the valence-band top, at a charge of −1. Methods can differ by half an eV or more on such a carrier, even on one structure.", "The charge −1 is stable by only 0.04 eV, which is within this method's error, so it may not be stable at all.", "The remaining notes are on the crystal's structure and ground state.", "At its size, the gap in r²SCAN is typically 20 to 40% too narrow, by our tests, and can be under half the real one."]}, "run_times": {"this_property": ["Our DFT code, r²SCAN single point (6 atoms, 128 k-points): 5 s on 4 vCPUs (AMD EPYC).", "Our DFT code, HSE06 single point with band energies (6 atoms, 216 k-points, bands at 1 k-point): 31 s on 16 vCPUs (AMD EPYC).", "Our DFT code, r²SCAN single point with band energies (6 atoms, 216 k-points, bands at 4 k-points): 6 s on 4 vCPUs (AMD EPYC).", "Our DFT code, r²SCAN DFPT Γ-point phonons, permittivity and Born charges with their ground state (6 atoms, 512 k-points, further k-points of its own for the field's response): 42 s on 16 vCPUs (AMD EPYC).", "pydefect, finite-size charge corrections, 24 runs: 2 to 6 s each on 4 vCPUs (AMD EPYC), summing to 62 s.", "Its runs, timed or not, include those on the perfect crystal, and the semilocal search for the defect's structures."]}}